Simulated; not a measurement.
{"formula": "LiSbF4", "space_group": "P2_13", "property": "electric field gradients and quadrupole couplings", "method": {"name": "r²SCAN", "program": "dft", "known_error": "In our tests on 74 crystals, 83 quadrupole couplings of various elements lay typically 10% from the measured ones, and within 25% four times in five, though small ones can be far off."}, "notes": ["The gradients are for atoms at rest. Vzz is the tensor's principal value of largest size. A coupling is the size of eQVzz/h, for the isotope's tabulated quadrupole moment Q (Stone, IAEA, INDC(NDS)-0833, 2021). A site's number counts its element's sites in the structure's order.", "Spin–orbit coupling is left out, which can move the gradients at and beside Sb. In our tests it moved some heavy elements' by next to nothing, and Bi's in Bi₂Se₃ by over half.", "The remaining notes are on the crystal's structure and ground state.", "The gap of a halide in r²SCAN is typically 25 to 35% too narrow, by our tests."], "caution": "The crystal's structure or ground state is in some doubt; see the notes after the results.", "structure": {"cell": {"a": 6.845}, "sites": [["Li", "4a", 0.0837, 0.0837, 0.0837], ["Sb", "4a", 0.3999, 0.3999, 0.3999], ["F", "4a", 0.928, 0.928, 0.928], ["F", "12b", 0.039, 0.6252, 0.1806]], "relaxed_in": "r²SCAN", "starting_structure": "a calculated one from the Materials Project"}, "values": {"sites": {"Li": {"Vzz_1e21_V_per_m2": -0.052, "asymmetry": 0.0, "isotope": "7Li", "quadrupole_coupling_size_MHz": 0.05, "highest_NQR_line_MHz": 0.025}, "Sb": {"Vzz_1e21_V_per_m2": -36.1, "asymmetry": 0.0, "Vzz_axis": "along ⟨111⟩", "isotope": "121Sb", "quadrupole_coupling_size_MHz": 474, "highest_NQR_line_MHz": 142}, "F1": {"Vzz_1e21_V_per_m2": -2.49, "asymmetry": 0.0}, "F2": {"Vzz_1e21_V_per_m2": 12.0, "asymmetry": 0.08}}}, "ground_state": {"method": "r²SCAN", "program": "dft", "energy_above_hull_meV_per_atom": 0, "magnetic_order": "none"}, "notes_on_the_results": {"notes": ["Among the atoms of Sb, Vzz lies along 4 different directions.", "By Löwdin's projections, Sb's p orbital along the axis of Vzz holds 0.65 electrons, and the two across it 0.42 each on average. These counts move charge from anions to cations, so they compare only between sites with like neighbours, and to about 0.03 electron. In our tests such counts followed large changes of a gradient, but not always those of about 10%.", "The remaining notes are on the crystal's structure and ground state.", "Learned potentials relaxed some other structures of this formula and put them higher, and DFT didn't calculate them, so one may still be lower."]}, "run_times": {"this_property": ["r²SCAN single point with electric field gradients (24 atoms, 128 k-points): 16 s on 4 vCPUs (AMD EPYC).", "r²SCAN single point (24 atoms, 128 k-points): 27 s on 4 vCPUs (AMD EPYC).", "Together these used 2.9 vCPU-minutes."]}}